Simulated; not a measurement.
{"formula": "K3SiF7", "space_group": "P4/mbm", "property": "elastic stiffness", "method": {"name": "r²SCAN, from the stresses under strains of about 1% with the atoms relaxed, at 0 K", "program": "dft", "known_error": "In our tests of r²SCAN on semiconductors and insulators without moments, the bulk modulus was typically 6% from the measured one (167 crystals), and the shear modulus 4%, mostly too high (57)."}, "notes": ["The constants are the independent ones, in Voigt's notation, with x along a and y in the plane of a and b.", "The first three moduli are a polycrystal's, as Hill's means of Reuss's and Voigt's bounds, and they give the sound speeds and the Debye temperature. The hydrostatic bulk modulus is a single crystal's, in the limit of zero pressure. The minimum conductivity is Cahill's estimate of what vibrations alone would carry in the same solid fully disordered, at high temperature, and isn't the crystal's.", "An elastically stable crystal can still have unstable vibrations.", "The remaining notes are on the crystal's structure and ground state.", "The gap of a halide in r²SCAN is typically 25 to 35% too narrow, by our tests."], "values": {"bulk_modulus_GPa": 35.8, "shear_modulus_GPa": 18.2, "young_modulus_GPa": 46.7, "poisson_ratio": 0.28, "elastically_stable": true, "elastic_constants_GPa": {"C11": 45.1, "C12": 32.1, "C13": 24.5, "C33": 72.9, "C44": 25.5, "C66": 25.6}, "density_g_per_cm3": 2.88, "hydrostatic_bulk_modulus_GPa": 35.4, "bulk_modulus_bounds_GPa": [35.4, 36.1], "shear_modulus_bounds_GPa": [15.6, 20.8], "universal_anisotropy_index": 1.7, "bulk_over_shear_modulus": 1.97, "young_moduli_along_x_y_z_GPa": [21.4, 21.4, 57.3], "linear_compressibilities_along_x_y_z_per_TPa": [10.9, 10.9, 6.37], "longitudinal_sound_speed_km_per_s": 4.57, "transverse_sound_speed_km_per_s": 2.51, "mean_sound_speed_km_per_s": 2.8, "debye_temperature_K": 341, "minimum_lattice_thermal_conductivity_W_per_m_K": 0.89}, "structure": {"cell": {"a": 7.623, "c": 5.521}, "sites": [["K", "2a", 0, 0, 0], ["K", "4h", 0.1919, 0.6919, 0.5], ["Si", "2d", 0, 0.5, 0], ["F", "2b", 0, 0, 0.5], ["F", "4g", 0.1567, 0.6567, 0], ["F", "8k", 0.3899, 0.8899, 0.2191]], "relaxed_in": "r²SCAN", "starting_structure": "a calculated one from the Materials Project"}, "ground_state": {"method": "r²SCAN", "program": "dft", "energy_above_hull_meV_per_atom": 0, "magnetic_order": "none"}, "run_times": {"this_property": ["r²SCAN relaxation in a fixed cell for the elastic constants, 5 runs (22 atoms, 54 k-points): from 7 s (2 steps) to 18 s (5 steps) on 16 vCPUs (AMD EPYC), summing to 65 s."]}}